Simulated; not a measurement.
{"title": "The residual resistivity of NiAl (CsCl type) with Cu on sites of Ni, 6.1 for each 100 of all its sites, which is 12% of its Ni sites", "composition, at.%": {"Ni": 43.9, "Al": 50.0, "Cu": 6.1}, "the perfect crystal": "NiAl (CsCl type), Pm-3m (221)", "series": ["The residual resistivity of NiAl (CsCl type) with Cu on sites of Ni", "The residual resistivity of NiAl (CsCl type) with defects, about 6 for each 100 of all the crystal's sites", "The residual resistivity of aluminides with Cu on sites of the other element, about 6 for each 100 of all the crystal's sites"], "method": "The Kubo–Greenwood formula, summed by our own script on the levels and velocities of plane-wave PAW DFT in VASP 6.6.1, in r²SCAN, PBEsol and LDA, all on structures that PBEsol relaxed at 400 eV on 2×2×2 k-points. Each method has one self-consistent run on each cell, on 8 other inequivalent k-points, at 400 eV, with a Gaussian smearing of 0.1 eV and the PBE PAW datasets Al, Ni and Cu. These cells have no spin, since PBEsol, begun with parallel moments, had kept none over 0.15 μB by the end of its relaxation, though its iterations can lose weak ones. A periodic cell conducts perfectly by itself, so each one's conductivity, as a mean over directions, was summed with an added scattering rate η of 0.1 to 0.5 eV (a Lorentzian's half width), and fitted to 1/(ρ + aη) + cη. The result is the cells' mean ρ, and the extrapolation is our own. The atoms are at rest, so it leaves out phonons, as well as grain boundaries, surfaces, spin–orbit coupling and localisation beyond the cell.", "structures found by": "Three supercells of different shapes each had 106 Ni and 106 Al sites. In each, 13 random Ni atoms were replaced by Cu. Each cell was shaken and relaxed on the learned potential PET-MAD, and PBEsol then relaxed its atoms and its cell. The disorder is frozen in, and wasn't annealed. We didn't calculate whether the crystal would hold so much, or would hold it in this form, so a real film may instead have other defects, clusters or a second phase.", "our tests": "We compared about 680 of our results with about 3 defects for each 100 sites, in PBEsol, with the dilute limit by another method and program, which they needn't match exactly. In hosts with ample carriers, about 530 defects with no spin gave a median of 0.99 times that limit, with four fifths between 0.78 and 1.22 times, and all between 0.3 and 2.5. Another 70 weak scatterers, whose limit is under 5 µΩ·cm, gave 0.8 to 2.3 times, and 34 that were run with spin 0.2 to 1.9. In semimetals and other hosts with few carriers, 46 gave 0.1 to 3.3 times. That leaves out the cases that we call unresolved and ten whose guests lay in another place, and no larger amount was compared. The functionals share these errors, so their spread is no bound on them.", "lab check": "This method narrowly passed its lab check on crystals. r²SCAN (or PBEsol, for three with moments) was off by a factor of 1.32 on average, where our limit for passing is 1.35, against the measured residual resistivities of 21 crystals with 2 to 26% of vacancies or solutes. It gave 0.6 to 1.3 times the measured value, but 3.5 times for one nitride whose perfect crystal is unstable. It put in the right order all ten pairs that differ only in amount, and whose measured values differ by over 20%. None had interstitials or exchanged atoms, and none was of NiAl, TiN, Ru, Mo, Rh or Ir.", "results": {"r²SCAN": {"the residual resistivity, in µΩ·cm": 4.1, "the same from each cell alone, µΩ·cm": [5.1, 3.3, 4.0], "the same from η of 0.2 to 0.6 eV, µΩ·cm": 4.7, "the same for the perfect crystal, which should give zero, µΩ·cm": 0.3, "states at the Fermi level, per eV and atom": 0.34, "the perfect crystal's states there": 0.38}, "PBEsol": {"the residual resistivity, in µΩ·cm": 3.8, "the same from each cell alone, µΩ·cm": [4.6, 3.2, 3.6], "the same from η of 0.2 to 0.6 eV, µΩ·cm": 4.4, "the same for the perfect crystal, which should give zero, µΩ·cm": 0.3, "states at the Fermi level, per eV and atom": 0.36, "the perfect crystal's states there": 0.39}, "LDA": {"the residual resistivity, in µΩ·cm": 3.6, "the same from each cell alone, µΩ·cm": [4.4, 3.1, 3.3], "the same from η of 0.2 to 0.6 eV, µΩ·cm": 4.2, "the same for the perfect crystal, which should give zero, µΩ·cm": 0.3, "states at the Fermi level, per eV and atom": 0.36, "the perfect crystal's states there": 0.39}}, "the methods' range, as % of their mean": 13, "the resistivity over the number of defects for each 100 of all the sites, µΩ·cm": {"r²SCAN": 0.67, "PBEsol": 0.62, "LDA": 0.59}, "each element's rough share of the states at the Fermi level within the atoms' spheres, in r²SCAN, %": {"Ni": 86, "Al": 10, "Cu": 4}, "the relaxed cells, in PBEsol": {"density, g/cm³": 6.06, "the perfect crystal's density, g/cm³": 6.1, "swelling over the perfect crystal with as many sites, % by volume (unsure by 0.5 points or more)": 1.3, "the largest principal strain of any cell against the perfect crystal, at equal volumes, % (unsure by up to 2 points)": 0.4, "rms move of the atoms from their sites, Å": 0.03, "shortest and typical distance from an atom of the first element to the nearest of the second, Å": {"Cu–Cu": [2.84, 3.65], "Cu–Ni": [2.82, 2.84], "Cu–Al": [2.48, 2.5], "Ni–Ni": [2.82, 2.85], "Ni–Al": [2.44, 2.47], "Al–Al": [2.79, 2.83]}}, "the first cell": {"vectors, Å": [[0.001, -11.526, 5.738], [2.861, -5.746, -11.441], [14.359, 2.88, 2.87]], "atoms, Å": [["Al", 4.3, -10.07, -7.13], ["Al", 4.28, -15.86, -4.26], ["Al", 4.28, -12.93, -4.26], ["Al", 4.28, -12.93, -1.44], ["Al", 4.29, -10.07, -4.28], ["Al", 4.32, -10.09, -1.45], ["Al", 4.31, -10.12, 1.45], ["Al", 4.31, -10.13, 4.31], ["Al", 4.27, -7.21, -7.17], ["Al", 4.28, -7.21, -4.27], ["Al", 4.34, -7.19, -1.46], ["Al", 4.32, -7.18, 1.47], ["Al", 4.32, -7.16, 4.32], ["Al", 4.26, -4.32, -7.19], ["Al", 4.26, -4.32, -4.25], ["Al", 4.33, -4.29, -1.44], ["Al", 4.33, -4.3, 1.47], ["Al", 7.18, -10.06, -7.13], ["Al", 4.28, -12.94, 1.46], ["Al", 4.31, -1.45, -1.42], ["Al", 4.31, -1.45, 1.44], ["Al", 7.19, -15.86, -4.25], ["Al", 7.18, -12.95, -4.27], ["Al", 7.18, -12.95, -1.42], ["Al", 7.16, -10.05, -4.3], ["Al", 7.16, -10.05, -1.4], ["Al", 7.18, -10.07, 1.4], ["Al", 7.18, -10.08, 4.36], ["Al", 7.2, -7.21, -7.16], ["Al", 7.2, -7.21, -4.26], ["Al", 7.18, -7.19, -1.42], ["Al", 7.2, -7.18, 1.43], ["Al", 7.2, -7.18, 4.33], ["Al", 10.07, -12.97, -4.29], ["Al", 7.22, -4.31, -7.19], ["Al", 7.2, -4.34, -4.28], ["Al", 7.16, -4.34, -1.4], ["Al", 7.19, -4.32, 1.44], ["Al", 10.05, -10.06, -7.14], ["Al", 7.17, -12.94, 1.42], ["Al", 7.14, -1.45, -1.39], ["Al", 7.19, -1.45, 1.44], ["Al", 10.06, -7.19, -7.14], ["Al", 7.19, 1.43, 1.44], ["Al", 10.07, -12.98, -1.4], ["Al", 10.07, -10.04, -4.29], ["Al", 10.07, -10.05, -1.39], ["Al", 10.06, -10.05, 1.43], ["Al", 10.07, -10.06, 4.33], ["Al", 10.05, -7.2, -4.28], ["Al", 10.05, -7.2, -1.41], ["Al", 10.05, -7.19, 1.45], ["Al", 10.05, -7.19, 4.3], ["Al", 12.9, -12.93, -4.28], ["Al", 10.05, -4.32, -7.15], ["Al", 10.07, -4.34, -4.3], ["Al", 10.07, -4.34, -1.41], ["Al", 10.05, -4.32, 1.44], ["Al", 10.05, -4.32, 4.31], ["Al", 10.08, -1.43, -4.33], ["Al", 10.09, -1.44, -1.39], ["Al", 10.05, -1.45, 1.44], ["Al", 12.92, -7.19, -7.14], ["Al", 10.03, 1.42, 1.42], ["Al", 12.9, -12.93, -1.39], ["Al", 12.91, -10.07, -4.26], ["Al", 12.92, -10.07, -1.41], ["Al", 12.9, -10.1, 1.43], ["Al", 12.9, -10.1, 4.32], ["Al", 12.92, -7.19, -4.27], ["Al", 12.91, -7.19, -1.42], ["Al", 12.9, -7.17, 1.44], ["Al", 12.88, -7.2, 4.31], ["Al", 12.92, -7.2, 7.18], ["Al", 12.9, -4.34, -7.12], ["Al", 12.92, -4.32, -4.27], ["Al", 12.91, -4.32, -1.42], ["Al", 12.92, -4.32, 1.45], ["Al", 12.9, -4.3, 4.29], ["Al", 15.76, -10.05, -4.24], ["Al", 12.92, -1.43, -4.28], ["Al", 12.92, -1.43, -1.43], ["Al", 12.9, -1.46, 1.42], ["Al", 12.89, -1.46, 4.32], ["Al", 12.92, 1.44, 1.41], ["Al", 15.77, -4.32, -7.1], ["Al", 15.8, -12.94, -1.38], ["Al", 15.78, -10.07, -1.41], ["Al", 15.8, -10.1, 1.43], ["Al", 1.45, -12.98, 1.46], ["Al", 15.78, -7.19, -4.26], ["Al", 15.78, -7.19, -1.42], ["Al", 1.42, -10.07, -1.46], ["Al", 1.45, -10.1, 1.46], ["Al", 1.43, -10.13, 4.32], ["Al", 15.77, -4.31, -4.27], ["Al", 15.78, -4.31, -1.42], ["Al", 1.39, -7.19, -1.46], ["Al", 1.42, -7.17, 1.46], ["Al", 4.29, -12.9, -7.13], ["Al", 15.78, -1.43, -4.28], ["Al", 1.43, -4.32, -4.3], ["Al", 1.42, -4.31, -1.47], ["Al", 1.43, -4.32, 1.48], ["Al", 1.45, -1.43, -1.44], ["Al", 4.31, -7.18, -9.98], ["Ni", 17.2, -8.61, -5.69], ["Ni", 17.21, -2.88, -8.56], ["Ni", 2.87, -14.39, -5.71], ["Ni", 2.87, -14.39, -2.86], ["Ni", 2.86, -11.51, -5.7], ["Ni", 2.84, -11.49, -2.85], ["Ni", 2.87, -11.52, 0.0], ["Ni", 2.87, -11.51, 2.88], ["Ni", 2.84, -8.64, -8.56], ["Ni", 2.86, -8.63, -5.71], ["Ni", 2.86, -8.63, -2.84], ["Ni", 2.88, -8.63, 2.89], ["Ni", 2.84, -5.77, -8.58], ["Ni", 2.86, -5.75, -5.72], ["Ni", 2.86, -5.77, -2.85], ["Ni", 2.88, -5.77, 2.89], ["Ni", 2.87, -2.87, -5.73], ["Ni", 2.87, -2.87, -2.84], ["Ni", 2.86, -2.89, 0.01], ["Ni", 2.87, -0.02, 0.02], ["Ni", 5.74, -14.4, -2.84], ["Ni", 5.74, -11.49, -5.69], ["Ni", 5.75, -11.52, -2.86], ["Ni", 5.73, -11.52, 0.0], ["Ni", 5.76, -11.54, 2.88], ["Ni", 5.73, -8.63, -8.57], ["Ni", 5.73, -8.61, -5.72], ["Ni", 5.75, -8.64, -2.86], ["Ni", 5.71, -8.62, 0.02], ["Ni", 5.74, -8.64, 5.75], ["Ni", 5.74, -5.74, -8.56], ["Ni", 5.75, -5.74, -2.87], ["Ni", 5.72, -5.77, 0.02], ["Ni", 5.76, -5.75, 2.87], ["Ni", 5.76, -2.87, -2.88], ["Ni", 5.74, -2.89, 0.02], ["Ni", 5.77, -2.88, 2.87], ["Ni", 5.73, 0.0, 0.02], ["Ni", 8.62, -14.38, -2.85], ["Ni", 8.62, -11.5, -5.7], ["Ni", 8.62, -11.53, 0.0], ["Ni", 8.62, -8.63, -5.71], ["Ni", 8.62, -8.64, -2.84], ["Ni", 8.61, -8.63, 0.01], ["Ni", 8.6, -8.65, 2.88], ["Ni", 8.63, -8.65, 5.74], ["Ni", 8.63, -5.77, -8.58], ["Ni", 8.61, -5.75, -5.72], ["Ni", 8.62, -5.76, -2.84], ["Ni", 8.62, -5.75, 0.0], ["Ni", 8.62, -5.76, 2.88], ["Ni", 8.61, -2.87, -5.72], ["Ni", 8.61, -2.88, 0.0], ["Ni", 8.63, -2.88, 2.87], ["Ni", 8.62, -0.02, 0.0], ["Ni", 11.49, -14.4, -2.84], ["Ni", 11.48, -11.49, -5.7], ["Ni", 11.48, -11.51, -2.84], ["Ni", 11.47, -11.51, 0.01], ["Ni", 11.47, -11.52, 2.88], ["Ni", 11.5, -8.62, -5.71], ["Ni", 11.48, -8.63, -2.84], ["Ni", 11.5, -8.62, 0.02], ["Ni", 11.48, -8.65, 2.87], ["Ni", 11.48, -8.63, 5.75], ["Ni", 11.48, -5.75, -8.58], ["Ni", 11.48, -5.77, -5.71], ["Ni", 11.48, -5.76, -2.85], ["Ni", 11.49, -5.76, 0.02], ["Ni", 11.48, -5.75, 2.88], ["Ni", 11.49, -5.75, 5.75], ["Ni", 11.5, -2.89, -5.71], ["Ni", 11.47, -2.87, -2.86], ["Ni", 11.49, -2.9, 0.01], ["Ni", 11.48, -2.87, 2.86], ["Ni", 11.48, 0.0, 0.02], ["Ni", 11.49, 0.0, 2.87], ["Ni", 14.35, -11.52, -2.83], ["Ni", 14.35, -11.51, 0.02], ["Ni", 14.35, -11.51, 2.88], ["Ni", 14.34, -8.64, -5.69], ["Ni", 14.34, -8.62, -2.83], ["Ni", 14.34, -8.64, 0.02], ["Ni", 14.34, -8.65, 5.74], ["Ni", 14.34, -5.76, -5.7], ["Ni", 14.35, -5.75, -2.84], ["Ni", 14.34, -5.76, 0.01], ["Ni", 14.37, -5.76, 2.89], ["Ni", 14.33, -2.86, -5.71], ["Ni", 14.35, -2.87, -2.85], ["Ni", 14.34, -2.86, 0.0], ["Ni", 14.36, -2.87, 2.88], ["Ni", 14.35, 0.01, -0.01], ["Cu", 2.87, -8.64, 0.01], ["Cu", 2.87, -5.73, -0.01], ["Cu", 5.73, -14.4, -5.71], ["Cu", 5.76, -8.65, 2.89], ["Cu", 5.73, -5.77, -5.73], ["Cu", 5.72, -2.89, -5.73], ["Cu", 8.64, -11.49, -2.84], ["Cu", 8.62, -11.51, 2.89], ["Cu", 8.62, -2.87, -2.85], ["Cu", 14.34, -14.4, -2.83], ["Cu", 14.35, -8.64, 2.88], ["Cu", 14.36, -5.76, 5.75], ["Cu", 14.35, 0.0, 2.88]]}, "run_times": ["relaxations with the learned potential PET-MAD, and not DFT, 4 runs (212 atoms): 19 to 32 s each on 4 vCPUs (AMD EPYC, Intel Xeon).", "PBEsol test for moments, in VASP, 4 runs (212 atoms): 1,236 to 2,091 s each on 32 vCPUs (AMD EPYC, Intel Xeon).", "PBEsol relaxation, in VASP, 4 runs (212 atoms): 515 to 811 s each on 32 vCPUs (AMD EPYC, Intel Xeon).", "r²SCAN single point with optical matrix elements, in VASP, 6 runs (212 atoms): 2,340 to 4,125 s each on 32 vCPUs (AMD EPYC, Intel Xeon).", "PBEsol single point with optical matrix elements, in VASP, 6 runs (212 atoms): 1,558 to 2,595 s each on 32 vCPUs (AMD EPYC, Intel Xeon).", "LDA single point with optical matrix elements, in VASP, 6 runs (212 atoms): 1,559 to 3,003 s each on 32 vCPUs (AMD EPYC, Intel Xeon)."]}